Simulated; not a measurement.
{"material": "GaN with Lu on 33.3% of the cation sites, stress-free", "series": ["GaN with 16 X on cation sites, in a cell of 48 formula units, stress-free: the element X changes", "GaN with n Lu on cation sites, in a cell of 48 formula units, stress-free: the number n changes"], "method": "Plane-wave PAW DFT in our DFT code, with static nuclei, in a neutral periodic cell of 48 formula units, Ga32Lu16N48. Structures were searched with the learned potential PET-MAD, which also proposed the steps, and relaxed on r²SCAN+rVV10's forces at the k-point (¼, ¼, ¼). Values in r²SCAN, PBEsol and LDA are each relaxed again in that functional, on its own lattice, and HSE06's are single points on the r²SCAN+rVV10 structures. Energies, gaps and charges are taken on four k-points that include Γ, after a search for lower electronic states, which also tries spin in the main method, and in the others if the gap is narrow. A gap is between the last filled and the first empty level there, a defect's included. The smooth cutoff is centred at 570 eV, or 510 eV in HSE06. The cell's size and c/a are free, and it keeps its hexagonal or cubic shape. The cations are in one fixed quasi-random arrangement. Coordinations are Hoppe's effective ones, with their weighted bond lengths. The layered structure is the wurtzite's own cell, relaxed with each column's mean buckling held at zero, so it needn't be a minimum. Rock salt and zinc blende have a quasi-random arrangement of their own. Two cells' levels are lined up by the mean electrostatic potential at their N atoms. There is no vibrational, surface or interface energy.", "known_errors": ["The checks against measurements give mean differences, for r²SCAN+rVV10 unless another method is named. Our marks were set beforehand. A value's is in brackets, and changes between compositions or stresses have to be within 50% of their size, with 80% going the right way.", "The lattice constant a, against AlScN and GaScN films: 0.8% off on 13 values (mark 1%); the changes are 31% off; 9 of 9 go the right way. This met our marks.", "The ratio c/a, against AlScN, AlBN, GaScN and ZnMgO films: 0.9% off on 20 values (mark 1.5%); the changes are 33% off; 12 of 12 go the right way. This met our marks.", "The HSE06 gap, against AlScN, AlBN, AlYN and ZnMgO films: 12% off on 13 values (mark 10%); the changes are 39% off; 7 of 8 go the right way. This missed our marks.", "The dopant's share past which rock salt is lower than wurtzite, against where it first appears in films: 33% off on 4 values (mark 25%). This missed our marks. It's 49% against 35 to 40% in AlScN, 37% against 58% in ZnMgO, and 19% against 30% in AlCrN.", "Other dopants weren't checked, nor the effects of vacancies or strain.", "VASP's r²SCAN+rVV10 differs by 1% on 7 energies (of 339 meV per formula unit on average).", "In undoped crystals, on 33 energies (of 350 meV per formula unit on average), the differences from the RPA are 3% for r²SCAN+rVV10, 5% for r²SCAN, 9% for PBEsol, 6% for LDA and 4% for HSE06.", "A doped cell's stress-free phases are searched twice, the second time harder. So a lower form may remain.", "Another quasi-random arrangement of the dopants changed 36 energies between phases by 5% on average, and 27 meV per formula unit at most."], "energy_over_the_wurtzite_phase_meV_per_formula_unit": {"layered hexagonal (held flat)": {"r²SCAN+rVV10": 237.0, "r²SCAN": 246.9, "PBEsol": 217.5, "LDA": 221.9, "HSE06": 246.5, "methods_agree_on_the_sign": "yes"}, "rock salt": {"r²SCAN+rVV10": 411.5, "r²SCAN": 458.4, "PBEsol": 388.5, "LDA": 390.9, "HSE06": 468.6, "methods_agree_on_the_sign": "yes"}, "zinc blende": {"r²SCAN+rVV10": 62.7, "r²SCAN": 62.0, "PBEsol": 56.9, "LDA": 57.2, "HSE06": 69.4, "methods_agree_on_the_sign": "yes"}}, "lowest_of_these": {"r²SCAN+rVV10": "wurtzite", "r²SCAN": "wurtzite", "PBEsol": "wurtzite", "LDA": "wurtzite", "HSE06": "wurtzite"}, "changes": {"from": "GaN, stress-free", "the layered hexagonal (held flat) phase's energy over the wurtzite phase's, in meV per formula unit": {"r²SCAN+rVV10": -253.2, "r²SCAN": -248.5, "PBEsol": -250.6, "LDA": -265.1, "HSE06": -243.2, "methods_agree_on_the_sign": "yes"}, "the rock salt phase's energy over the wurtzite phase's, in meV per formula unit": {"r²SCAN+rVV10": -479.8, "r²SCAN": -488.7, "PBEsol": -472.0, "LDA": -489.7, "HSE06": -486.5, "methods_agree_on_the_sign": "yes"}, "the zinc blende phase's energy over the wurtzite phase's, in meV per formula unit": {"r²SCAN+rVV10": 49.0, "r²SCAN": 48.0, "PBEsol": 45.3, "LDA": 46.4, "HSE06": 50.5, "methods_agree_on_the_sign": "yes"}, "the wurtzite phase's gap, in eV": {"r²SCAN+rVV10": 0.05, "r²SCAN": 0.06, "PBEsol": 0.1, "LDA": 0.07, "HSE06": -0.04, "methods_agree_on_the_sign": "no"}, "the wurtzite phase's last filled and first empty levels, in eV": {"HSE06": [-0.61, -0.65]}}, "phases": {"wurtzite": {"search": "PET-MAD relaxed 51 starts, of which 51 kept this phase, and r²SCAN+rVV10 refined 2.", "r²SCAN+rVV10": {"a_A": 3.358, "c_A": 5.262, "c_over_a": 1.567, "mean_u": 0.3875, "least_and_most_buckling_of_a_column_A": [0.39, 0.7], "volume_per_cation_site_A3": 25.69, "by_element": {"Ga": {"coordination": 4.0, "bond_A": 1.969, "bader_charge_e": 1.63}, "Lu": {"coordination": 4.0, "bond_A": 2.168, "bader_charge_e": 1.94}, "N": {"coordination": 3.7, "bond_A": 2.012, "bader_charge_e": -1.73}}}, "r²SCAN": {"a_A": 3.365, "c_A": 5.28}, "PBEsol": {"a_A": 3.359, "c_A": 5.266}, "LDA": {"a_A": 3.327, "c_A": 5.216}, "gap_eV": {"r²SCAN+rVV10": 2.42, "r²SCAN": 2.42, "PBEsol": 1.99, "LDA": 2.2, "HSE06": 3.22}}, "layered hexagonal (held flat)": {"r²SCAN+rVV10": {"a_A": 3.506, "c_A": 4.683, "c_over_a": 1.336, "mean_u": 0.5, "least_and_most_buckling_of_a_column_A": [0.0, 0.0], "volume_per_cation_site_A3": 24.92, "by_element": {"Ga": {"coordination": 3.8, "bond_A": 1.995, "bader_charge_e": 1.65}, "Lu": {"coordination": 4.7, "bond_A": 2.207, "bader_charge_e": 1.95}, "N": {"coordination": 3.9, "bond_A": 2.053, "bader_charge_e": -1.75}}}, "r²SCAN": {"a_A": 3.51, "c_A": 4.714}, "PBEsol": {"a_A": 3.511, "c_A": 4.671}, "LDA": {"a_A": 3.48, "c_A": 4.62}, "gap_eV": {"r²SCAN+rVV10": 1.48, "r²SCAN": 1.47, "PBEsol": 1.07, "LDA": 1.27, "HSE06": 2.27}, "last_filled_and_first_empty_levels'_shifts_from_the_wurtzite_phase_eV": {"HSE06": [0.88, -0.06]}}, "rock salt": {"search": "PET-MAD relaxed 51 starts, of which 51 kept this phase, and r²SCAN+rVV10 refined 2.", "r²SCAN+rVV10": {"a_A": 4.46, "volume_per_cation_site_A3": 22.18, "by_element": {"Ga": {"coordination": 4.7, "bond_A": 2.08, "bader_charge_e": 1.64}, "Lu": {"coordination": 5.8, "bond_A": 2.295, "bader_charge_e": 1.99}, "N": {"coordination": 4.8, "bond_A": 2.139, "bader_charge_e": -1.76}}}, "r²SCAN": {"a_A": 4.49}, "PBEsol": {"a_A": 4.459}, "LDA": {"a_A": 4.416}, "gap_eV": {"r²SCAN+rVV10": 1.98, "r²SCAN": 1.92, "PBEsol": 1.49, "LDA": 1.71, "HSE06": 2.8}, "last_filled_and_first_empty_levels'_shifts_from_the_wurtzite_phase_eV": {"HSE06": [0.58, 0.16]}}, "zinc blende": {"search": "PET-MAD relaxed 51 starts, of which 51 kept this phase, and r²SCAN+rVV10 refined 2.", "r²SCAN+rVV10": {"a_A": 4.689, "volume_per_cation_site_A3": 25.78, "by_element": {"Ga": {"coordination": 4.0, "bond_A": 1.97, "bader_charge_e": 1.61}, "Lu": {"coordination": 4.0, "bond_A": 2.163, "bader_charge_e": 1.92}, "N": {"coordination": 3.8, "bond_A": 2.014, "bader_charge_e": -1.71}}}, "r²SCAN": {"a_A": 4.701}, "PBEsol": {"a_A": 4.692}, "LDA": {"a_A": 4.647}, "gap_eV": {"r²SCAN+rVV10": 2.38, "r²SCAN": 2.38, "PBEsol": 1.93, "LDA": 2.12, "HSE06": 3.2}, "last_filled_and_first_empty_levels'_shifts_from_the_wurtzite_phase_eV": {"HSE06": [-0.09, -0.12]}}}, "r²SCAN+rVV10_structure_of_the_wurtzite_phase": {"cell_A": [[10.073, 0.0, 0.0], [0.0, 11.632, 0.0], [0.0, 0.0, 10.523]], "fractional_positions": {"Ga": "0.9985 0.0123 0.9978; 0.1674 0.2425 0.9993; 0.9974 0.1590 0.2500; 0.9923 0.0085 0.5032; 0.1505 0.2552 0.5020; 0.9937 0.1708 0.7512; 0.1636 0.4132 0.7528; 0.9914 0.6705 0.2594; 0.1539 0.9249 0.2579; 0.9898 0.4949 0.5113; 0.9944 0.6697 0.7444; 0.1590 0.9214 0.7498; 0.3329 0.1694 0.2634; 0.5084 0.4067 0.2599; 0.5133 0.2482 0.4996; 0.3389 0.4950 0.0092; 0.5023 0.7471 0.9970; 0.5144 0.9198 0.2589; 0.5142 0.7500 0.5062; 0.5052 0.9116 0.7448; 0.8320 0.2462 0.9971; 0.6720 0.1598 0.2598; 0.6760 0.9968 0.5041; 0.8326 0.2484 0.5051; 0.6754 0.1634 0.7457; 0.8310 0.4131 0.7499; 0.6577 0.4985 0.9979; 0.8388 0.9206 0.2584; 0.6793 0.5017 0.5066; 0.8297 0.7510 0.5071; 0.6741 0.6691 0.7489; 0.8404 0.9229 0.7454", "Lu": "0.1586 0.4082 0.2381; 0.9951 0.4947 0.9793; 0.1538 0.7580 0.0059; 0.1562 0.7537 0.4921; 0.3329 0.9979 0.0122; 0.5025 0.2548 0.0065; 0.3386 0.9999 0.4789; 0.3280 0.1626 0.7351; 0.5080 0.4172 0.7402; 0.3404 0.6722 0.2387; 0.3325 0.4936 0.4868; 0.3337 0.6693 0.7553; 0.6698 0.0003 0.9957; 0.8301 0.4106 0.2494; 0.8286 0.7562 0.9909; 0.6710 0.6686 0.2507", "N": "0.9968 0.0016 0.1877; 0.1656 0.2262 0.1868; 0.9928 0.1683 0.4386; 0.1415 0.4131 0.4421; 0.9995 0.0089 0.6889; 0.1449 0.2571 0.6874; 0.9991 0.1743 0.9388; 0.1832 0.4058 0.9475; 0.9929 0.5174 0.1831; 0.1522 0.7603 0.2170; 0.9777 0.6544 0.4465; 0.1448 0.9316 0.4392; 0.9978 0.4994 0.7042; 0.1523 0.7582 0.7012; 0.9948 0.6676 0.9258; 0.1531 0.9321 0.9357; 0.3376 0.0004 0.2282; 0.5040 0.2416 0.2142; 0.3300 0.1895 0.4528; 0.5246 0.4104 0.4488; 0.3334 0.9800 0.6889; 0.5170 0.2385 0.6848; 0.3279 0.1686 0.9404; 0.4960 0.4281 0.9427; 0.3477 0.4855 0.2037; 0.5099 0.7709 0.1801; 0.3494 0.6769 0.4476; 0.5265 0.9075 0.4423; 0.3185 0.4935 0.6906; 0.5182 0.7516 0.6900; 0.3348 0.6608 0.9701; 0.4988 0.9019 0.9292; 0.6735 0.0010 0.2038; 0.8339 0.2323 0.1848; 0.6733 0.1611 0.4460; 0.8327 0.4114 0.4562; 0.6717 0.9988 0.6927; 0.8333 0.2498 0.6908; 0.6758 0.1723 0.9297; 0.8106 0.4062 0.9380; 0.6530 0.4920 0.1837; 0.8457 0.7633 0.1964; 0.6722 0.6644 0.4550; 0.8375 0.9164 0.4469; 0.6872 0.5107 0.6901; 0.8345 0.7567 0.6954; 0.6540 0.6577 0.9371; 0.8498 0.9304 0.9284"}}, "run_times": ["one phase's search with PET-MAD, and its r²SCAN+rVV10 relaxations in our DFT code, 3 runs (96 atoms): 149 to 214 s each on 4 vCPUs (AMD EPYC).", "one phase's search with PET-MAD, and its r²SCAN+rVV10 relaxations in our DFT code, 3 runs (96 atoms): 116 to 200 s each on 8 vCPUs (AMD EPYC).", "one route's r²SCAN+rVV10 relaxations and elastic bands in our DFT code, with starts and steps from PET-MAD (96 atoms): 920 s on 4 vCPUs (AMD EPYC).", "r²SCAN+rVV10 single points in our DFT code, with a search for lower electronic states and Bader charges (96 atoms): 293 s on 16 vCPUs (AMD EPYC).", "the phases, bands and saddle relaxed again in r²SCAN, in our DFT code, with steps from PET-MAD (96 atoms): 767 s on 8 vCPUs (AMD EPYC).", "r²SCAN single points in our DFT code, with a search for lower electronic states (96 atoms): 100 s on 16 vCPUs (AMD EPYC).", "the phases, bands and saddle relaxed again in PBEsol, in our DFT code, with steps from PET-MAD (96 atoms): 441 s on 8 vCPUs (AMD EPYC).", "PBEsol single points in our DFT code, with a search for lower electronic states (96 atoms): 70 s on 16 vCPUs (AMD EPYC).", "the phases, bands and saddle relaxed again in LDA, in our DFT code, with steps from PET-MAD (96 atoms): 779 s on 8 vCPUs (AMD EPYC).", "LDA single points in our DFT code, with a search for lower electronic states (96 atoms): 77 s on 16 vCPUs (AMD EPYC).", "HSE06 single points in our DFT code, with a search for lower electronic states (96 atoms): 52 s on one H200."]}